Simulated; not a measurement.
{"formula": "Cs2RbAg2F7", "space_group": "I4/mmm", "property": "band gap", "method": {"name": "HSE06, without phonons or spin–orbit coupling", "program": "dft", "known_error": "In our tests HSE06 left no gap in two magnets that are measured to have one of about 1 eV or more."}, "notes": ["The calculation keeps the crystal's symmetry, so it could miss a gap that needs orbitals or charges to order, or atoms to pair.", "The remaining notes are on the crystal's structure and ground state.", "Without a U, r²SCAN can turn an insulating oxide or halide with moments into a metal.", "r²SCAN can give a metal moments that are too large, or that the real one lacks, and can choose the wrong order."], "caution": "The crystal's structure or ground state is in some doubt; see the notes after the results.", "values": {"band_gap_eV": 0.0, "sizes_of_the_largest_moments_within_atomic_spheres_μB": {"Ag": 0.54, "F": 0.13}}, "structure": {"cell": {"a": 4.417, "c": 23.106}, "sites": [["Cs", "4e", 0, 0, 0.1828], ["Rb", "2a", 0, 0, 0], ["Ag", "4e", 0, 0, 0.4076], ["F", "2b", 0, 0, 0.5], ["F", "4e", 0, 0, 0.3128], ["F", "8g", 0, 0.5, 0.0893]], "relaxed_in": "r²SCAN", "starting_structure": "a calculated one from the Alexandria database"}, "ground_state": {"method": "r²SCAN", "program": "dft", "energy_above_hull_meV_per_atom": 8, "band_gap_eV": 0.0, "magnetic_order": "antiferromagnetic", "kind_of_order_is_decided_in_this_method": false}, "notes_on_the_results": {"notes": ["The remaining notes are on the crystal's structure and ground state.", "The magnetic order is undecided, since the lowest states are too close to rank with confidence."]}, "run_times": {"this_property": ["HSE06 single point with band energies (12 atoms, 72 k-points, bands at 2 k-points, spin-polarised): 72 s on 16 vCPUs (Intel Xeon).", "PBEsol+U single point (12 atoms, 25 k-points, spin-polarised): 9 s on 4 vCPUs (Intel Xeon).", "HSE06 single point (12 atoms, 72 k-points, spin-polarised): 41 s on 16 vCPUs (Intel Xeon).", "Together these used 31 vCPU-minutes."]}}